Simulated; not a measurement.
{"what": "The passage of one Kr atom from the gas through monolayer h-BN with a triangular 16-atom hole (ten B and six N) whose 12 rim atoms are replaced by O.", "series": ["Gases through monolayer h-BN with a triangular 16-atom hole (ten B and six N) whose 12 rim atoms are replaced by O (the gas changes)", "Kr through openings in monolayer h-BN (the opening changes)"], "method": "Plane-wave PAW DFT in VASP 6.6.1, with Gaussian smearing of 0.01 eV, and a correction of the energy for the cell's dipole. Structures, and every value that names no other method, are from r²SCAN+rVV10 on Γ alone, at its own lattice constant. Structures, paths and vibrations are on quicker settings (450 eV, coarser grids and softer datasets), and the values under energies are single points at 500 eV. At each minimum and top the next lower total moment was tried too. So was the next higher, if the free guest and the empty sheet have that much, if moments were opposed, or if the gap for turning a spin was under 1.2 eV. Where a low-lying state had two or more unpaired electrons on separate atoms, one start with those opposed was tried as well. The values of HSE06+D3(BJ), rev-vdW-DF2, RPBE+D3(0) are single points at those structures, from r²SCAN+rVV10's lowest spin state and any of another total within 0.4 eV, and not their own minima or saddles. D3 is added by the library dftd3, with no three-body term. The periodic cell is neutral, with one guest, and the sheet free-standing, with no substrate or field. Spin is collinear, with no spin–orbit coupling. Energies are static, with no zero-point or thermal terms, except where they say so.", "search": "The learned potential PET-MAD-S 1.6 proposed the structures. It relaxed the gas from 36 random places and turns within the sheet, each at a fixed height and within 4.0 Å of the defect's middle, and from ten above it. From 1 of the lowest of those in which the gas and the sheet stayed whole, it pulled the gas out to both sides, which gave 1 whole way through. r²SCAN+rVV10 followed the lowest from end to end, by our own optimiser: each image was relaxed across the path, with a spring to its proposed place, and the saddles of any highest humps were then converged with no spring. A saddle's order was tested only in the gas's own vibrations. Minima were relaxed in r²SCAN+rVV10 with every atom free and the cell fixed. No way was tried on which the gas comes out in pieces or changes atoms with the sheet, and reactions weren't searched for, so a lower route or minimum may exist.", "lab_check": "This kind missed four of its five marks against measurements, in r²SCAN+rVV10, one of them only for want of two rates. The barriers out of bilayer silica's cage for Ar, Kr and Xe are 1% under, 11% over and 22% over those that we infer from release temperatures on Ru (Zhong et al., Adv. Funct. Mater. 29, 1806583), so their rise from Ar to Xe is 57% too steep. Ten wells on graphene are 19% deeper in all than values scaled from graphite's, and neon's twice as deep. Three wells' heights are within 4%. Of twelve measured limits on rates through perfect sheets, ten are met, and for two we have no rate. We found no measured barrier for a known vacancy, boundary or hole, so those are unchecked.", "known_errors": "The search can miss a lower path or minimum. Eight random cases were searched again, harder and from another seed: seven gave the same within 2 meV, and one a top 16% higher. In cells 1.8 times as large, three cases on graphene and h-BN had tops and wells within 7%. The other functionals are at the main one's lattice constant, so part of their spread is strain. In graphene and h-BN, RPBE gains about 0.8 eV for each Å by which the sheet's bonds lengthen in all, which can be most of a low barrier, and rev-vdW-DF2 a third of that. On the chalcogenides that turns the relaxations' noise into up to 0.01 eV, or all of helium's well. ", "definitions": "Energies count from the free, relaxed gas and the empty sheet, unless they say otherwise. The path runs from above the sheet to below it. A height is that of the gas's centre of mass over the sheet's middle plane, as that lies about the opening. A well is a minimum in which the gas is whole, and none of its atoms lies within 1.2 times their covalent radii's sum of one of the sheet's. A minimum that fails that test counts as bonded, but for a noble gas's. The energy that is simply called the well's is that of the lowest before the path's first hump, or where the faces are alike or, as here, a flat sheet buckles by under 0.3 Å, of any deeper one after its last, whose mirror image would come first. One within the opening is any between the first and last humps, and can lie outside the sheet. The contacts are the shortest, and the tightest for the atoms' covalent radii, and needn't be whole shells. An element's widening is the mean move, away from the gas and within the sheet's plane, of its atom that is nearest to the gas and any up to 0.3 Å further.", "empty_sheet": {"cell": "B54O12N46", "lattice_constant_A": 2.498, "faces_are_alike": false, "widest_straight_channel_radius_to_the_nuclei_A": 3.88, "buckling_A": 0.17, "cell_moment_muB": 0, "gap_between_the_cells_levels_at_Γ_eV": {"r²SCAN+rVV10": 5.56, "HSE06+D3(BJ)": 6.05}, "about": "This is the lowest form that was found from starts near the plain cut. One whose atoms have hopped to other sites could be lower.", "largest_move_as_the_opening_relaxed_A": 0.14}, "free_gas": {"moment_muB": 0}, "outcome": "In r²SCAN+rVV10 the path's images show no hump of over 0.02 eV, so no saddle was climbed.", "energies": {"well_over_the_free_gas_eV": {"r²SCAN+rVV10": -0.105, "rev-vdW-DF2": -0.1, "RPBE+D3(0)": -0.101}}, "well": {"height_A": 2.55, "from_the_axis_A": 3.0, "closest_contacts_A": ["Kr to O 3.55", "Kr to O 3.56", "Kr to O 3.64", "Kr to B 3.82", "Kr to O 3.65", "Kr to B 3.83"], "bader_charge_e": 0.0, "largest_move_of_a_sheet_atom_A": 0.07, "cell_moment_muB": 0, "gap_between_the_cells_levels_at_Γ_eV": {"r²SCAN+rVV10": 5.56, "HSE06+D3(BJ)": 6.04}}, "path": {"about": "In r²SCAN+rVV10 on the quicker settings, with the smearing's entropy. Here energies count from the first image, in which the gas is already near the sheet, at about -0.04 eV from the free gas. The images include the saddles that were climbed. The others are only roughly relaxed, on springs, and can lie a few per cent over those. Of two humps that mirror each other only one was climbed.", "images_height_A": [3.02, 2.47, 1.92, 1.37, 0.82, 0.27, -0.28, -0.83, -1.38, -1.93, -2.48, -3.03], "images_eV": [0.0, -0.02, -0.03, -0.05, -0.06, -0.06, -0.06, -0.06, -0.05, -0.03, -0.02, 0.0]}, "structures": {"about": "Cartesian positions in Å, from r²SCAN+rVV10, of the guest and then of 30 of the sheet's atoms about its way.", "cell": [[19.986, 0.0, 0.0], [-9.993, 17.309, 0.0], [0.0, 0.0, 14.0]], "empty": ["B -2.45 4.35 -0.03", "O -1.22 3.69 -0.04", "B 2.54 -4.30 -0.05", "O 2.58 -2.90 -0.06", "O 3.81 -0.78 -0.06", "B 0.00 4.35 -0.02", "O 1.22 3.69 -0.04", "N 0.00 5.79 0.02", "B 3.76 -2.17 -0.04", "N 5.01 -2.89 0.01", "B 4.99 -0.05 -0.04", "N 6.25 -0.75 0.00", "O 5.03 1.33 -0.06", "B 2.45 4.35 -0.03", "O 3.66 3.69 -0.05", "B 1.24 6.51 0.03", "N 2.48 5.79 0.00", "B 6.26 -2.18 0.02", "B 7.49 -0.01 0.00", "B 6.19 2.09 -0.05", "N 7.48 1.43 -0.03", "B 4.91 4.31 -0.05", "N 6.16 3.56 -0.05", "B 3.74 6.50 0.00", "N 4.98 5.76 -0.03", "O -3.81 -0.78 -0.04", "B -3.76 -2.17 -0.02", "O -2.58 -2.90 -0.04", "O -3.66 3.69 -0.05", "O 1.36 -5.02 -0.07"], "well": ["Kr 2.59 1.50 2.48", "B -2.45 4.35 -0.05", "O -1.22 3.69 -0.07", "B 2.54 -4.30 -0.06", "O 2.58 -2.90 -0.09", "O 3.81 -0.78 -0.09", "B 0.00 4.35 -0.04", "O 1.22 3.69 -0.08", "N 0.00 5.79 0.04", "B 3.77 -2.17 -0.05", "N 5.01 -2.89 0.02", "B 4.99 -0.05 -0.07", "N 6.25 -0.75 0.00", "O 5.03 1.33 -0.10", "B 2.45 4.35 -0.06", "O 3.66 3.69 -0.10", "B 1.24 6.51 0.06", "N 2.48 5.79 0.01", "B 6.26 -2.18 0.05", "B 7.49 -0.01 0.00", "B 6.19 2.09 -0.08", "N 7.48 1.43 -0.05", "B 4.91 4.31 -0.08", "N 6.16 3.56 -0.09", "B 3.74 6.50 0.01", "N 4.98 5.76 -0.04", "O -3.81 -0.78 -0.07", "B -3.76 -2.17 -0.04", "O -2.58 -2.90 -0.08", "O -3.66 3.69 -0.08", "O 1.37 -5.02 -0.09"]}, "run_times": ["r²SCAN+rVV10 relaxations of the perfect sheet's unit in VASP, at eight lattice constants (2 atoms): 412 s on 8 vCPUs (AMD EPYC).", "starting structures, relaxed by the learned potential PET-MAD-S 1.6, 2 runs (112 atoms): 98 to 314 s each on 4 vCPUs (AMD EPYC).", "r²SCAN+rVV10 relaxation in VASP, with any trials of other spin states, 6 runs (112 to 113 atoms): 1,012 to 11,978 s each on 16 vCPUs (AMD EPYC, Intel Xeon).", "a search for resting places and paths, by the learned potential PET-MAD-S 1.6 (113 atoms): 193 s on 8 vCPUs (Intel Xeon).", "r²SCAN+rVV10 relaxation of one image across its path, in VASP, 12 runs (113 atoms): 365 to 661 s each on 16 vCPUs (AMD EPYC, Intel Xeon).", "single points in VASP, with any trials of other spin states, by r²SCAN+rVV10, rev-vdW-DF2, RPBE+D3(0), 2 runs (112 to 113 atoms): 1,114 to 1,878 s each on 16 vCPUs (AMD EPYC, Intel Xeon).", "single points in VASP, with any trials of other spin states, by r²SCAN+rVV10, HSE06+D3(BJ), 2 runs (112 to 113 atoms): 1,201 to 1,352 s each on 32 vCPUs (Intel Xeon).", "single points in VASP, with any trials of other spin states, by r²SCAN+rVV10, rev-vdW-DF2, RPBE+D3(0) (1 atoms): 204 s on 8 vCPUs (AMD EPYC).", "single points in VASP, with any trials of other spin states, by r²SCAN+rVV10, HSE06+D3(BJ) (1 atoms): 141 s on 8 vCPUs (AMD EPYC).", "single points in VASP, with any trials of other spin states, by r²SCAN+rVV10 (1 atoms): 73 s on 8 vCPUs (AMD EPYC)."]}